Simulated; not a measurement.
{"formula": "HfO2", "space_group": "P2_1/c", "property": "point defect", "of": {"defect": "Si on O's site", "site": ["O", "4e", 0.4302, 0.1667, 0.6556]}, "method": {"name": "r²SCAN supercell at one k-point, searched from several starting structures in PBEsol, corrected for its size, and set against HSE06's band edges", "program": "VASP 6.6.1, with our DFT code for the band edges and the permittivity, and pydefect 0.10.1 for the correction", "known_error": "This sort of defect wasn't checked systematically, but donors' levels deeper than 0.1 eV were 0.4 eV from measured ones on average, and anion vacancies' 0.6 eV; formation energies were 0.5 eV off for Schottky and Frenkel pairs, nearly all in halides, and a like calculation of neutral oxygen vacancies was 0.8 eV off."}, "notes": ["The remaining notes are on the crystal's structure and ground state.", "The gap in r²SCAN is typically 20 to 30% too narrow, by our tests."], "caution": "Some of these results are doubtful; see the notes after them.", "values": {"stable_charges": null, "transition_levels": null, "formation_energy_with_fermi_level_at_valence_band_top_eV": null, "formation_energy_with_fermi_level_in_mid_gap_eV": null}, "structure": {"cell": {"a": 5.115, "b": 5.181, "c": 5.296, "beta": 99.48}, "sites": [["Hf", "4e", 0.2238, 0.0419, 0.2918], ["O", "4e", 0.0519, 0.7424, 0.5216], ["O", "4e", 0.4302, 0.1667, 0.6556]], "relaxed_in": "r²SCAN", "starting_structure": "a measured one from the Crystallography Open Database"}, "ground_state": {"method": "r²SCAN", "program": "our DFT code", "energy_above_hull_meV_per_atom": 0, "magnetic_order": "none"}, "notes_on_the_results": {"notes": ["Charges from +4 to −2 were calculated, in a supercell of 72 atoms whose images lie 9.5 Å apart. There, at one mean-value k-point, away from Γ, VASP relaxed 105 defect structures with PBEsol, and then, with r²SCAN, the best at each charge that the defect held. A relaxation stops, often at its first step in the second functional, once it is predicted to gain under 4 meV more in the first or 8 meV in the second, and that gain is counted. One that runs out of steps may have up to 50 meV left. The size correction (after Kumagai and Oba) uses a static permittivity of 15 to 20 by axis. Each of two sites of O had its own search through the charges. The numbers here are for the site O2, on which the defect costs least in PBEsol at a charge of −2.", "The band edges are HSE06's, by our DFT code, 5.7 eV apart. Aligned by the mean electrostatic potential, HSE06's valence-band top lies 0.69 eV below r²SCAN's, and its conduction-band bottom 0.45 eV above r²SCAN's, whose gap is 4.55 eV with the supercell's settings. These values leave out spin–orbit coupling, which hardly changes the ground state's gap. Unless it is said below, a deep level stays put while those edges move, so its depth changes by that edge's shift.", "The defect's levels aren't settled, since at a charge of +4 a run didn't finish or didn't settle.", "The study goes on without counting those runs of the defect, so none of the numbers below is settled. As the Fermi level rises through the gap, the defect's charge goes from +4 to +2, then 0, then −2. (+4/+2) lies 3.24 eV above the valence-band top and 2.45 eV below the conduction-band bottom. It takes more than one electron at once (negative U), and there the charge +3 lies 0.38 eV higher. (+2/0) lies 4.16 eV above the valence-band top and 1.53 eV below the conduction-band bottom. It takes more than one electron at once (negative U), and there the charge +1 lies 0.15 eV higher. (0/−2) lies 4.47 eV above the valence-band top and 1.22 eV below the conduction-band bottom. It takes more than one electron at once (negative U), and there the charge −1 lies 0.21 eV higher.", "At a charge of −2, it has 5 Hf at 2.43 to 2.86 Å and 4 O at 2.70 to 2.83 Å, where O had 3 Hf at 2.04 to 2.14 Å and 2 O at 2.79 to 2.83 Å, and lies 1.3 Å off the site, and one O atom has moved 1.0 Å away from the defect's site. At a charge of 0, it has 1 O at 1.78 Å, where O had 3 Hf at 2.04 to 2.14 Å (of which 3 Hf are now 2.45 to 2.77 Å away), and lies 1.2 Å off the site. At a charge of +2, it has 2 O at 1.73 to 1.78 Å, where O had 3 Hf at 2.04 to 2.14 Å (of which 3 Hf are now 2.60 to 2.74 Å away), and lies 1.3 Å off the site. At a charge of +4, it has 3 O at 1.67 to 1.73 Å, where O had 3 Hf at 2.04 to 2.14 Å (of which 3 Hf are now 2.62 to 2.81 Å away), and lies 1.4 Å off the site.", "Formation energy, not settled: 2.24 eV with the Fermi level in mid-gap (−9.13 eV at the valence-band top and 3.24 eV at the conduction-band bottom), under the conditions of growth that favour the defect most, with chemical potentials, counted from the elements at 0 K, of 0.00 eV for Si and −4.85 eV for O, in equilibrium with elemental Si and solid HfSi from the Materials Project. Where the energy is below zero, the defect would form until it had moved the Fermi level.", "At a charge of +2 the defect can capture a hole from the valence-band top, which frees 2.86 eV. Its luminescence isn't settled, since its levels aren't, so these numbers are only for information. The atoms then move, by 3.5 amu^½ Å in mass-weighted distance, and give 0.97 eV to phonons, so the emission peaks at 1.89 eV. Of that relaxation, 0.39 eV is the correction for the cell's size, mostly for the ions' polarisation beyond it. The motion and its forces are only those within the cell. By the forces that set off that motion, the phonons' mean energy is 64 meV, and so the Huang–Rhys factor is 15. That makes the band 0.59 eV wide at half its height in the cold, and 0.64 eV at 300 K. The two states' parabolas cross 0.93 eV up, which is the classical barrier to capture without light. Any error in HSE06's gap passes into these energies. This capture is at the level (+3/+2), 2.86 eV above the valence-band top and 2.83 eV below the conduction-band bottom. That isn't among the levels above, since the state at a charge of +3 misses being stable by 0.38 eV where it comes nearest. In that state, with one unpaired electron and 67% of the atoms' spin on one Si, three Hf and one O, it has 3 O at 1.70 to 2.02 Å, where O had 3 Hf at 2.04 to 2.14 Å (of which 3 Hf are now 2.72 to 2.88 Å away), and lies 1.6 Å off the site.", "At a charge of +4 at least one starting structure didn't settle, or rearranged the whole cell, and is left out.", "The levels on the other site are only for information, and are from r²SCAN's energies, counted from HSE06's valence-band top. On O1 it costs 0.32 eV more in mid-gap, and has (+4/+3) at 3.23 eV; (+3/+2) at 3.36 eV; (+2/−2) at 4.50 eV.", "No charge more positive than +4 was calculated, though it may reach one, so a level may be missing, and the formation energy too high. Only the nearest neighbours are listed, so longer bonds may be left out. An element's sites are numbered in the order in which the structure lists them.", "No functional gave this defect settled charges or levels, so there are none to compare."]}, "run_times": {"this_property": ["Our DFT code, r²SCAN single point (12 atoms, 72 k-points): 15 s on 4 vCPUs (Intel Xeon).", "Our DFT code, HSE06 single point with band energies (12 atoms, 40 k-points, bands at 5 k-points): 63 s on 16 vCPUs (Intel Xeon).", "Our DFT code, r²SCAN single point with band energies (12 atoms, 126 k-points, bands at 4 k-points): 15 s on 4 vCPUs (Intel Xeon).", "Our DFT code, r²SCAN DFPT Γ-point phonons, permittivity and Born charges with their ground state (12 atoms, 72 k-points, further k-points of its own for the field's response): 29 s on 16 vCPUs (Intel Xeon).", "pydefect, finite-size charge corrections, 93 runs: 1 to 3 s each on 4 vCPUs (AMD EPYC), summing to 3.1 min.", "Its runs, timed or not, include those on the perfect crystal, and any on an element, but not those behind its hull of competing phases."]}}